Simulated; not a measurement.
{"material": "amorphous La₀.₈Zr₀.₂O₁.₆ on monolayer MoTe₂", "family": "amorphous insulators on monolayer channels", "design": {"channel": "MoTe2", "host": "La", "guest": "Zr", "share": 0.2, "nitrogen": 0}, "what": "one periodic stack of amorphous La₀.₈Zr₀.₂O₁.₆ and monolayer MoTe₂, with two interfaces", "formula": "La40Mo12Zr10H8O84Te24", "method": "A stack is periodic, with one perfect trigonal prismatic sheet of 12 formula units between the two faces of a film of the insulator. The film was melted and quenched alone by the learned potential PET-MAD, with every mass set to 25 u, and four hydrogens on each face, which extra anions balance (two H₂O in an oxide). Restraints kept it within 21 Å, the anions apart, and each hydrogen on an anion near its face. That potential, with D3's dispersion, laid the sheet on the film and set the stack's height. Then r²SCAN+rVV10 relaxed its atoms for up to about eight steps at Γ, and r²SCAN at one other k-point lined up the sheet and the film's middle by the potentials at their atoms. The insulator's edges are medians over 6 cells of the glass alone, which PET-MAD quenched and r²SCAN relaxed. They are from PBE0 with 1/ε∞ of exact exchange, in one snapshot of PET-MAD's zero-point and 300 K vibrations. The sheet is cut from the 2H crystal, as r²SCAN+rVV10 relaxes that. Its edges are the free sheet's in HSE06, each moved as spin–orbit coupling moves r²SCAN's. The code is our DFT code, but for the crystal, the spin–orbit shifts and the glass's ε∞, which are VASP's.", "check_against_measurements": {"summary": "This method failed its check, against 20 barriers for holes by photoemission on MoS₂ and WS₂ of one or more layers. A change of insulator was 1.31 eV off (root mean square), where 0.5 was allowed and predicting no change gives 1.28. The values were 1.0 eV off, and the worst, one each of TiO₂ and ZnO, 2.5 eV. Three changes of channel on silica were 0.95 eV off, against 0.57. Six conduction edges by internal photoemission were from 0.4 eV too low to 1.4 eV too high. These figures are from before hydrogen was tethered to the anions in the melt. The channel's gap, which the barrier for electrons subtracts, is unchecked, as are the density, the permittivity and the bonds.", "properties": {}}, "caveats": ["The barriers rest on the dipoles of the film's faces, which the potential and the assumed amount of hydrogen set, and the standard errors leave that out. The potential feels no long-range field, and nothing keeps a film unpolarised. So a stack's barriers are for the film's middle, between faces whose own can differ by 2 eV. An insulator that is grown on a sheet may meet it quite differently, and its screening of the sheet's gap isn't included.", "A stack has a gap if r²SCAN gives it over 0.3 eV at its one k-point. The others are averaged in, and the mean is unsound if they are the majority.", "By our own rule, a cell is partly crystallised if its cations' strongest Bragg peak is over half a perfect crystal's. Glassy ones have 0.15 to 0.4 of it, and some lie between.", "The hybrid's gaps of these glasses can miss those of real films by about 2 eV either way. Silica's is 9.9 eV against a measured 8.9 (Afanas'ev and Stesmans, 2000).", "The quick quench leaves defects in some films, such as molecules of water, or silicon with under four anions."], "this_stack": {"electron_barrier_ev": 3.161, "hole_barrier_ev": 0.941, "r2scan_gap_at_one_k_point_ev": 1.376}, "mean_of_all_stacks": {"electron_barrier_ev": 3.114, "hole_barrier_ev": 0.988, "percent_with_a_gap": 100.0}, "partly_crystallised": false, "strongest_bragg_peak_of_the_cations": 0.433, "closest_pair_across_without_hydrogen": {"atoms": "Te–O", "angstrom": 2.91}, "hydrogens_on_no_anion": 0, "oxygens_with_two_or_more_hydrogens": 0, "quench_ps": 15.0, "structure_from_learned_potential": {"lattice_angstrom": [[12.271, 0.0, 0.0], [-6.135, 10.627, 0.0], [0.0, 0.0, 25.932]], "sites_fractional": [["Mo", 0.1722, 0.6731, 0.0569], ["Te", 0.8375, 0.3415, 0.9897], ["Te", 0.8384, 0.3375, 0.1269], ["Mo", 0.3388, 0.0077, 0.0548], ["Te", 0.0013, 0.6688, 0.9898], ["Te", 0.0078, 0.6747, 0.1277], ["Mo", 0.1712, 0.1721, 0.0553], ["Te", 0.8392, 0.8406, 0.9884], ["Te", 0.8385, 0.841, 0.1265], ["Mo", 0.3382, 0.5086, 0.0553], ["Te", 0.0047, 0.1749, 0.9877], ["Te", 0.0059, 0.1737, 0.1257], ["Mo", 0.5083, 0.8414, 0.0548], ["Te", 0.1705, 0.507, 0.9865], ["Te", 0.1738, 0.5084, 0.1263], ["Mo", 0.5056, 0.3411, 0.0562], ["Te", 0.1696, 0.0043, 0.986], ["Te", 0.1729, 0.0074, 0.124], ["Mo", 0.6723, 0.674, 0.0568], ["Te", 0.3393, 0.34, 0.9867], ["Te", 0.3359, 0.3401, 0.1234], ["Mo", 0.8381, 0.0074, 0.0565], ["Te", 0.5066, 0.6732, 0.986], ["Te", 0.5046, 0.6746, 0.1248], ["Mo", 0.671, 0.1725, 0.0571], ["Te", 0.3383, 0.8394, 0.9868], ["Te", 0.3427, 0.8426, 0.1237], ["Mo", 0.8394, 0.5061, 0.0594], ["Te", 0.5067, 0.1752, 0.9868], ["Te", 0.5024, 0.1739, 0.1247], ["Mo", 0.0046, 0.8389, 0.0574], ["Te", 0.6748, 0.5058, 0.9888], ["Te", 0.6727, 0.5079, 0.126], ["Mo", 0.0068, 0.3424, 0.0573], ["Te", 0.6735, 0.0093, 0.986], ["Te", 0.6717, 0.0055, 0.1253], ["O", 0.8051, 0.6315, 0.7181], ["La", 0.9674, 0.1977, 0.8535], ["O", 0.0629, 0.1507, 0.5473], ["O", 0.741, 0.4027, 0.486], ["La", 0.3961, 0.8496, 0.7269], ["La", 0.2579, 0.8298, 0.5076], ["O", 0.6056, 0.1129, 0.7977], ["O", 0.5086, 0.657, 0.3783], ["O", 0.6181, 0.8462, 0.2568], ["O", 0.5849, 0.1811, 0.4118], ["O", 0.7429, 0.7343, 0.2988], ["O", 0.2737, 0.6369, 0.6948], ["Zr", 0.0982, 0.862, 0.618], ["O", 0.555, 0.6676, 0.5619], ["O", 0.2532, 0.9892, 0.5837], ["O", 0.3673, 0.4352, 0.7371], ["O", 0.9488, 0.8757, 0.4112], ["O", 0.4897, 0.2456, 0.5456], ["La", 0.4618, 0.6449, 0.6432], ["Zr", 0.4068, 0.3293, 0.6849], ["O", 0.9947, 0.1856, 0.4103], ["O", 0.7245, 0.0644, 0.4756], ["O", 0.2766, 0.8549, 0.4206], ["La", 0.701, 0.3976, 0.3898], ["La", 0.4793, 0.0779, 0.6167], ["Zr", 0.1492, 0.6407, 0.2797], ["La", 0.2535, 0.5051, 0.5126], ["La", 0.4027, 0.4278, 0.4022], ["O", 0.6934, 0.6699, 0.8753], ["La", 0.8245, 0.8365, 0.7257], ["O", 0.1321, 0.615, 0.3573], ["Zr", 0.5713, 0.2033, 0.7419], ["O", 0.2411, 0.1092, 0.8247], ["La", 0.4726, 0.9217, 0.2646], ["La", 0.8939, 0.313, 0.6736], ["O", 0.7402, 0.375, 0.7558], ["O", 0.8532, 0.0436, 0.7129], ["O", 0.4814, 0.3033, 0.7637], ["La", 0.5816, 0.4655, 0.5222], ["O", 0.9822, 0.9901, 0.281], ["O", 0.3914, 0.0634, 0.2864], ["O", 0.7681, 0.937, 0.5603], ["La", 0.6507, 0.5187, 0.7956], ["La", 0.9343, 0.5337, 0.5264], ["Zr", 0.7344, 0.069, 0.7654], ["O", 0.1717, 0.0574, 0.4641], ["O", 0.1093, 0.7837, 0.8864], ["La", 0.5129, 0.6333, 0.2866], ["O", 0.1049, 0.7092, 0.5787], ["O", 0.6789, 0.1404, 0.6989], ["O", 0.6615, 0.7027, 0.778], ["La", 0.9342, 0.7699, 0.8674], ["La", 0.3509, 0.7143, 0.3879], ["La", 0.7106, 0.9931, 0.6396], ["O", 0.4998, 0.9386, 0.3529], ["O", 0.5315, 0.4634, 0.33], ["O", 0.7009, 0.3832, 0.2912], ["La", 0.7267, 0.7161, 0.3994], ["O", 0.4696, 0.9693, 0.5297], ["O", 0.8079, 0.1011, 0.2972], ["O", 0.1541, 0.7821, 0.6742], ["Zr", 0.7515, 0.7578, 0.5742], ["O", 0.6932, 0.1635, 0.5852], ["O", 0.0249, 0.4044, 0.4886], ["O", 0.1637, 0.3089, 0.8183], ["O", 0.4461, 0.8721, 0.8383], ["O", 0.3657, 0.6197, 0.8285], ["O", 0.8316, 0.6059, 0.3651], ["Zr", 0.7833, 0.9251, 0.2933], ["O", 0.2548, 0.8117, 0.2425], ["O", 0.4478, 0.4229, 0.8482], ["La", 0.8126, 0.6004, 0.2763], ["O", 0.4878, 0.8824, 0.6419], ["O", 0.3325, 0.2236, 0.3647], ["O", 0.0876, 0.3408, 0.6894], ["Zr", 0.8773, 0.4051, 0.8148], ["O", 0.2398, 0.1726, 0.2474], ["La", 0.6177, 0.182, 0.5018], ["La", 0.0392, 0.3895, 0.4006], ["O", 0.9689, 0.5299, 0.6799], ["La", 0.1036, 0.0867, 0.3788], ["O", 0.5386, 0.4979, 0.6552], ["O", 0.0567, 0.533, 0.7987], ["O", 0.2826, 0.6026, 0.593], ["O", 0.8928, 0.2599, 0.7773], ["La", 0.5797, 0.8594, 0.5096], ["O", 0.3647, 0.395, 0.4998], ["La", 0.5938, 0.7921, 0.8352], ["O", 0.7033, 0.7862, 0.6475], ["La", 0.1979, 0.4671, 0.7546], ["O", 0.7494, 0.7655, 0.4922], ["O", 0.336, 0.6705, 0.2936], ["O", 0.0501, 0.6819, 0.4716], ["O", 0.2517, 0.4917, 0.4195], ["O", 0.7613, 0.5881, 0.5776], ["O", 0.5127, 0.4763, 0.2298], ["O", 0.22, 0.8066, 0.7799], ["O", 0.2908, 0.2683, 0.6242], ["O", 0.6015, 0.8868, 0.7502], ["O", 0.8522, 0.5633, 0.8298], ["O", 0.635, 0.1315, 0.2325], ["La", 0.0503, 0.753, 0.3877], ["O", 0.8363, 0.3119, 0.3636], ["La", 0.2727, 0.1868, 0.5355], ["La", 0.4581, 0.2873, 0.2814], ["O", 0.3651, 0.7163, 0.4847], ["O", 0.7899, 0.0073, 0.8294], ["La", 0.231, 0.7197, 0.8554], ["O", 0.9825, 0.8412, 0.7851], ["O", 0.5474, 0.2779, 0.6673], ["O", 0.9537, 0.8455, 0.5713], ["O", 0.9015, 0.3288, 0.8764], ["O", 0.747, 0.9114, 0.367], ["Zr", 0.1397, 0.6071, 0.6331], ["O", 0.1685, 0.9491, 0.3463], ["La", 0.7253, 0.0881, 0.3845], ["Zr", 0.3074, 0.278, 0.7991], ["O", 0.6015, 0.4988, 0.4372], ["O", 0.0285, 0.7188, 0.2879], ["La", 0.1747, 0.9419, 0.2602], ["La", 0.1953, 0.9874, 0.7529], ["La", 0.726, 0.4885, 0.6569], ["O", 0.4046, 0.0436, 0.7129], ["O", 0.0156, 0.479, 0.2527], ["La", 0.3811, 0.0454, 0.378], ["La", 0.8269, 0.2941, 0.2711], ["O", 0.9102, 0.1719, 0.6209], ["O", 0.008, 0.4462, 0.594], ["La", 0.9087, 0.2044, 0.5361], ["La", 0.9599, 0.954, 0.4935], ["O", 0.2381, 0.1887, 0.7258], ["La", 0.0791, 0.1601, 0.6551], ["O", 0.0481, 0.9439, 0.6755], ["La", 0.0101, 0.6694, 0.7454], ["H", 0.0297, 0.0688, 0.2627], ["H", 0.5933, 0.1636, 0.2111], ["H", 0.4936, 0.4725, 0.1937], ["H", 0.218, 0.211, 0.2199], ["H", 0.4379, 0.4155, 0.8851], ["H", 0.3733, 0.5469, 0.8378], ["H", 0.6625, 0.6294, 0.9082], ["H", 0.4894, 0.9633, 0.834]]}, "structure_after_r2scan": {"lattice_angstrom": [[12.271, 0.0, 0.0], [-6.135, 10.627, 0.0], [0.0, 0.0, 25.932]], "sites_fractional": [["Mo", 0.1472, 0.6402, 0.056], ["Te", 0.8169, 0.3129, 0.9903], ["Te", 0.8187, 0.3094, 0.1252], ["Mo", 0.3185, 0.9843, 0.0542], ["Te", 0.9803, 0.6396, 0.9877], ["Te", 0.9877, 0.6462, 0.1282], ["Mo", 0.146, 0.1395, 0.0548], ["Te", 0.8204, 0.8153, 0.9911], ["Te", 0.8187, 0.8124, 0.1242], ["Mo", 0.3186, 0.4869, 0.0539], ["Te", 0.984, 0.1468, 0.9866], ["Te", 0.9872, 0.1474, 0.1266], ["Mo", 0.495, 0.8153, 0.0545], ["Te", 0.1506, 0.4801, 0.9841], ["Te", 0.1554, 0.4812, 0.1268], ["Mo", 0.4903, 0.3119, 0.0553], ["Te", 0.1498, 0.9768, 0.9842], ["Te", 0.1533, 0.9795, 0.1247], ["Mo", 0.6471, 0.6402, 0.0562], ["Te", 0.3189, 0.3126, 0.9874], ["Te", 0.3166, 0.3128, 0.1198], ["Mo", 0.8181, 0.986, 0.057], ["Te", 0.4883, 0.6476, 0.9842], ["Te", 0.4852, 0.6486, 0.125], ["Mo", 0.6461, 0.1394, 0.0571], ["Te", 0.3195, 0.8117, 0.9885], ["Te", 0.3226, 0.8142, 0.1217], ["Mo", 0.8176, 0.4816, 0.0593], ["Te", 0.4874, 0.1462, 0.9847], ["Te", 0.4825, 0.1449, 0.1259], ["Mo", 0.9912, 0.8112, 0.0566], ["Te", 0.6554, 0.4785, 0.9868], ["Te", 0.6502, 0.4779, 0.1274], ["Mo", 0.9919, 0.3154, 0.0564], ["Te", 0.6549, 0.9828, 0.9847], ["Te", 0.6514, 0.9789, 0.1276], ["O", 0.8265, 0.641, 0.7174], ["La", 0.9856, 0.2055, 0.8506], ["O", 0.0712, 0.1292, 0.5378], ["O", 0.751, 0.4192, 0.4818], ["La", 0.4106, 0.8644, 0.7262], ["La", 0.2535, 0.8609, 0.5033], ["O", 0.617, 0.1173, 0.7971], ["O", 0.5064, 0.6602, 0.3758], ["O", 0.6154, 0.8541, 0.2543], ["O", 0.5767, 0.188, 0.4132], ["O", 0.7405, 0.7416, 0.2955], ["O", 0.2987, 0.6556, 0.6968], ["Zr", 0.1103, 0.87, 0.6229], ["O", 0.5606, 0.6705, 0.5631], ["O", 0.2564, 0.0048, 0.5875], ["O", 0.3712, 0.443, 0.7347], ["O", 0.9498, 0.8875, 0.4085], ["O", 0.5064, 0.2646, 0.5476], ["La", 0.4716, 0.6483, 0.6469], ["Zr", 0.4143, 0.3341, 0.6849], ["O", 0.9901, 0.191, 0.4194], ["O", 0.7094, 0.0593, 0.4751], ["O", 0.2694, 0.8525, 0.4149], ["La", 0.6958, 0.4018, 0.3885], ["La", 0.487, 0.091, 0.6163], ["Zr", 0.148, 0.6447, 0.2789], ["La", 0.2603, 0.5181, 0.5129], ["La", 0.3994, 0.4347, 0.4015], ["O", 0.7091, 0.6812, 0.8763], ["La", 0.84, 0.8448, 0.7252], ["O", 0.1252, 0.6132, 0.3562], ["Zr", 0.5834, 0.2127, 0.743], ["O", 0.2375, 0.13, 0.8278], ["La", 0.4688, 0.9275, 0.2657], ["La", 0.9068, 0.3195, 0.6637], ["O", 0.749, 0.3822, 0.761], ["O", 0.8675, 0.056, 0.7095], ["O", 0.4912, 0.3124, 0.7644], ["La", 0.5912, 0.4844, 0.5195], ["O", 0.9821, 0.0006, 0.2799], ["O", 0.3891, 0.0722, 0.2866], ["O", 0.7794, 0.9371, 0.5562], ["La", 0.6651, 0.5253, 0.7958], ["La", 0.9364, 0.5537, 0.5275], ["Zr", 0.7502, 0.0809, 0.7633], ["O", 0.2024, 0.0328, 0.4687], ["O", 0.1195, 0.7794, 0.897], ["La", 0.5106, 0.64, 0.2856], ["O", 0.1278, 0.7289, 0.5791], ["O", 0.6919, 0.1519, 0.699], ["O", 0.673, 0.706, 0.7755], ["La", 0.9462, 0.7711, 0.8702], ["La", 0.3505, 0.7208, 0.3887], ["La", 0.7274, 0.0042, 0.6371], ["O", 0.4979, 0.9472, 0.3529], ["O", 0.5355, 0.4702, 0.3279], ["O", 0.6964, 0.3834, 0.2864], ["La", 0.7252, 0.7235, 0.4005], ["O", 0.4631, 0.9948, 0.5294], ["O", 0.811, 0.109, 0.2963], ["O", 0.1678, 0.7863, 0.6769], ["Zr", 0.7559, 0.7624, 0.5744], ["O", 0.6929, 0.1581, 0.5851], ["O", 0.029, 0.413, 0.4913], ["O", 0.1812, 0.3355, 0.8184], ["O", 0.4672, 0.8861, 0.8446], ["O", 0.3781, 0.6345, 0.828], ["O", 0.8293, 0.613, 0.3648], ["Zr", 0.7813, 0.9317, 0.2911], ["O", 0.252, 0.8165, 0.2394], ["O", 0.4615, 0.436, 0.8484], ["La", 0.8079, 0.6036, 0.2779], ["O", 0.5042, 0.8911, 0.6338], ["O", 0.3155, 0.2305, 0.3619], ["O", 0.0942, 0.3384, 0.6862], ["Zr", 0.8921, 0.4125, 0.8177], ["O", 0.2339, 0.1717, 0.2394], ["La", 0.6321, 0.2019, 0.5023], ["La", 0.0351, 0.398, 0.4036], ["O", 0.0115, 0.5301, 0.6926], ["La", 0.0824, 0.086, 0.3746], ["O", 0.5506, 0.5043, 0.6578], ["O", 0.0726, 0.545, 0.8055], ["O", 0.2817, 0.5909, 0.5976], ["O", 0.9088, 0.269, 0.7793], ["La", 0.5605, 0.8757, 0.5242], ["O", 0.367, 0.4024, 0.4976], ["La", 0.6086, 0.8012, 0.8315], ["O", 0.7127, 0.7956, 0.6485], ["La", 0.1952, 0.4754, 0.7501], ["O", 0.7679, 0.7429, 0.4945], ["O", 0.3352, 0.6802, 0.2929], ["O", 0.0403, 0.722, 0.4752], ["O", 0.2508, 0.5007, 0.4198], ["O", 0.7667, 0.5866, 0.5789], ["O", 0.4735, 0.4682, 0.2273], ["O", 0.2371, 0.8221, 0.7835], ["O", 0.3007, 0.274, 0.6238], ["O", 0.6148, 0.8973, 0.7489], ["O", 0.8646, 0.5693, 0.8334], ["O", 0.6323, 0.1358, 0.2282], ["La", 0.05, 0.7584, 0.3853], ["O", 0.8318, 0.314, 0.3636], ["La", 0.2871, 0.1946, 0.5338], ["La", 0.4461, 0.2921, 0.2814], ["O", 0.3665, 0.733, 0.4868], ["O", 0.8063, 0.0131, 0.8255], ["La", 0.2503, 0.7303, 0.8561], ["O", 0.9937, 0.8484, 0.7902], ["O", 0.5582, 0.286, 0.669], ["O", 0.9572, 0.8381, 0.5817], ["O", 0.9115, 0.3311, 0.8788], ["O", 0.7476, 0.9184, 0.3647], ["Zr", 0.1525, 0.6213, 0.6346], ["O", 0.1611, 0.9572, 0.3453], ["La", 0.7137, 0.0868, 0.3848], ["Zr", 0.3181, 0.2974, 0.798], ["O", 0.5984, 0.5051, 0.4336], ["O", 0.0273, 0.7225, 0.2858], ["La", 0.1723, 0.9474, 0.26], ["La", 0.2062, 0.0009, 0.7586], ["La", 0.7328, 0.4934, 0.6569], ["O", 0.4133, 0.0542, 0.7149], ["O", 0.02, 0.4825, 0.2496], ["La", 0.3716, 0.0523, 0.3805], ["La", 0.8265, 0.2982, 0.2716], ["O", 0.931, 0.1825, 0.6102], ["O", 0.9973, 0.4755, 0.5976], ["La", 0.9183, 0.1786, 0.5209], ["La", 0.9852, 0.9239, 0.4957], ["O", 0.2487, 0.1976, 0.7265], ["La", 0.0884, 0.1623, 0.6535], ["O", 0.0617, 0.9499, 0.6824], ["La", 0.0255, 0.6778, 0.7485], ["H", 0.0305, 0.0762, 0.2596], ["H", 0.5847, 0.1786, 0.2295], ["H", 0.4406, 0.4586, 0.193], ["H", 0.2132, 0.2229, 0.218], ["H", 0.4484, 0.4295, 0.8851], ["H", 0.379, 0.5569, 0.8344], ["H", 0.6674, 0.6325, 0.9065], ["H", 0.5119, 0.9761, 0.8364]]}, "definitions": "The barrier for holes is the channel's valence edge less the insulator's, and that for electrons is the insulator's conduction edge less the channel's. By our own rule, the glass's valence edge passes over one filled level for every 20 anions, which in oxides usually puts it 0.2 to 0.7 eV under the highest, and with nitrogen can put it further. Its conduction edge passes over up to as many empty levels that are spread over fewer than ten atoms.", "run_times": ["r²SCAN and HSE06 on the channel in our DFT code, 2 runs (3 to 12 atoms): 17 to 235 s each on 16 vCPUs (AMD EPYC, Intel Xeon).", "melt, quench and vibrations of the glass with PET-MAD, 6 runs (91 atoms): 1,679 to 1,784 s each on 4 vCPUs (AMD EPYC).", "r²SCAN relaxation of the glass in our DFT code, 6 runs (91 atoms): 136 to 759 s each on 16 vCPUs (AMD EPYC, Intel Xeon).", "levels of the glass in our DFT code, once with HSE06 and twice with dielectric-dependent PBE0, 6 runs (91 atoms): 269 to 463 s each on 16 vCPUs (AMD EPYC, Intel Xeon).", "melt and quench of the film with PET-MAD, 16 runs (142 atoms): 1,518 to 3,290 s each on 4 vCPUs (AMD EPYC).", "relaxation of the sheet on the film with PET-MAD and D3, 16 runs (178 atoms): 499 to 739 s each on 4 vCPUs (AMD EPYC).", "r²SCAN+rVV10 relaxation of the stack in our DFT code, 16 runs (178 atoms): 115 to 653 s each on 16 vCPUs (AMD EPYC, Intel Xeon)."]}